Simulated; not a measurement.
{"formula": "Y4AgO7", "space_group": "C2/m", "property": "electric field gradients and quadrupole couplings", "method": {"name": "r²SCAN", "program": "dft", "known_error": "In our tests on 74 crystals, 83 quadrupole couplings of various elements lay typically 10% from the measured ones, and within 25% four times in five, though small ones can be far off."}, "notes": ["The gradients are for atoms at rest. Vzz is the tensor's principal value of largest size. A coupling is the size of eQVzz/h, for the isotope's tabulated quadrupole moment Q (Stone, IAEA, INDC(NDS)-0833, 2021). A site's number counts its element's sites in the structure's order."], "caution": "Some of these results are doubtful; see the notes after them.", "values": {"sites": {"Ag": {"Vzz_1e21_V_per_m2": 18.6, "asymmetry": 0.12}, "Y1": {"Vzz_1e21_V_per_m2": 7.37, "asymmetry": 0.62}, "Y2": {"Vzz_1e21_V_per_m2": 8.38, "asymmetry": 0.87}, "O1": {"Vzz_1e21_V_per_m2": 12.6, "asymmetry": 0.09, "Vzz_axis": "along b (towards a neighbouring Ag)", "isotope": "17O", "quadrupole_coupling_size_MHz": 7.82, "highest_NQR_line_MHz": 2.34}, "O2": {"Vzz_1e21_V_per_m2": 5.85, "asymmetry": 0.33, "Vzz_axis": "towards a neighbouring Ag", "isotope": "17O", "quadrupole_coupling_size_MHz": 3.62, "highest_NQR_line_MHz": 1.06}, "O3": {"Vzz_1e21_V_per_m2": 0.67, "asymmetry": 0.54, "Vzz_axis": "at 88° to its shortest bond (to Y)", "isotope": "17O", "quadrupole_coupling_size_MHz": 0.412, "highest_NQR_line_MHz": 0.118}, "O4": {"Vzz_1e21_V_per_m2": -1.19, "asymmetry": 0.02, "Vzz_axis": "at 65° to its shortest bond (to Y)", "isotope": "17O", "quadrupole_coupling_size_MHz": 0.738, "highest_NQR_line_MHz": 0.221}}}, "structure": {"cell": {"a": 12.506, "b": 3.999, "c": 9.105, "beta": 134.42}, "sites": [["Ag", "2a", 0, 0, 0], ["Y", "4i", 0.2485, 0, 0.8368], ["Y", "4i", 0.4106, 0, 0.5963], ["O", "2b", 0, 0.5, 0], ["O", "4i", 0.0926, 0, 0.8776], ["O", "4i", 0.2045, 0, 0.5551], ["O", "4i", 0.3618, 0, 0.3053]], "relaxed_in": "r²SCAN", "starting_structure": "a guess, made by putting other elements into a structure that a learned potential had relaxed, and scaling its cell"}, "ground_state": {"method": "r²SCAN", "program": "dft", "energy_above_hull_meV_per_atom": 111, "magnetic_order": "none"}, "notes_on_the_results": {"notes": ["By Löwdin's projections, O1's p orbital along the axis of Vzz holds 1.49 electrons, and the two across it 1.77 each on average; O2's p orbital along the axis of Vzz holds 1.58 electrons, and the two across it 1.73 each on average; O4's p orbital along the axis of Vzz holds 1.68 electrons, and the two across it 1.66 each on average. These counts move charge from anions to cations, so they compare only between sites with like neighbours, and to about 0.03 electron. In our tests such counts followed large changes of a gradient, but not always those of about 10%.", "At Ag, Y1 and Y2, a coarser mesh of k-points may change the gradient by up to a quarter, or by 0.04 × 10²¹ V/m² where it is small.", "Where the asymmetry is near 1, Vzz's sign and axis say little.", "The remaining notes are on the crystal's structure and ground state.", "The ground state's Fermi level lies about 0.8 eV below a gap of about 1.9 eV, with 1 hole between them for every 12 atoms.", "By the formula's charges, there are holes on its Ag or its anions, which r²SCAN may spread too far. So the real crystal may have moments or a gap, as most other salts with such holes do in our calculations."]}, "run_times": {"this_property": ["r²SCAN single point with electric field gradients, 2 runs (12 atoms): 8 s (648 k-points) and 19 s (1,296 k-points) on 16 vCPUs (AMD EPYC).", "r²SCAN single point (12 atoms, 648 k-points): 15 s on 16 vCPUs (AMD EPYC).", "Together these used 11 vCPU-minutes."]}}